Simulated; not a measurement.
{"formula": "Hf3C2N", "space_group": "P-3m1", "property": "orbital make-up of the electronic states", "method": {"name": "r²SCAN, with Löwdin's projections of the states", "program": "our DFT code", "known_error": "In our tests on 61 crystals, our DFT code and VASP agreed within 0.05 eV on a centre and 1 point on a share nine times in ten, but another choice of orbitals often changes a share by 10 to 60% of itself, and typically moves a centre by 0.1 eV, or by 0.3 for an early metal's d and 0.7 for a metal's p."}, "notes": ["Our DFT code projects the states on free atoms' orbitals, made orthogonal by Löwdin's method, and our own script averages over energy, so counts and shares are approximate.", "A shell's centre is the mean energy of the middle 80% of its filled states, over all its element's atoms, and its marks are the means around their 10% and 90% points. Its count includes its share of the bonds, so a formally empty shell has one too.", "What a shell has below the lowest energy that is counted, as in the 2s bands of N, O and F, is left out, so its count can be short.", "Energies are from the Fermi level, and states are counted down to −12 eV. A shell may have gaps between its marks, so its centre is a mean and needn't be a level. Weight in a distant band can pull a mark far out, and the centre too.", "Densities of states are of both spins, and are converged to about 5%, except beside narrow peaks and in dips. Those at the Fermi level are averaged over about 0.1 eV, so beside a steep edge they take in its tail.", "The rest of the states lies in shells that aren't named, such as most elements' outer s, or in no orbital, as between the atoms. Most metals' empty p shells aren't projected on, so their neighbours' counts and shares take in part of that weight.", "These states are calculated without spin–orbit coupling, which would split Hf 5d."], "caution": "The crystal's structure or ground state is in some doubt; see the notes after the results.", "values": {"filled_shells": {"Hf 5d": {"electrons_per_atom": 2.6, "centre_eV": -4.29, "lower_mark_eV": -9.3, "upper_mark_eV": -1.8}, "C 2p": {"electrons_per_atom": 3.4, "centre_eV": -3.58, "lower_mark_eV": -5.6, "upper_mark_eV": -2.0}, "N 2p": {"electrons_per_atom": 4.2, "centre_eV": -5.03, "lower_mark_eV": -6.6, "upper_mark_eV": -2.8}}, "states_at_the_fermi_level_per_eV_per_atom": 0.15, "mean_states_per_eV_per_atom_in_ranges_from_the_fermi_level": {"−1.5 to 0 eV": 0.12, "−0.3 to 0 eV": 0.14, "0 to 0.3 eV": 0.16, "0 to 1.5 eV": 0.24}, "shares_at_the_fermi_level_percent": {"Hf 5d": 70, "C 2p": 18, "N 2p": 9, "the rest": 3}, "states_at_the_fermi_level_per_eV_per_atom_of_its_element": {"Hf 5d": 0.2, "C 2p": 0.081, "N 2p": 0.077}}, "structure": {"cell": {"a": 3.258, "c": 7.98}, "sites": [["Hf", "1a", 0, 0, 0], ["Hf", "2d", "1/3", "2/3", 0.3286], ["C", "2d", "1/3", "2/3", 0.8281], ["N", "1b", 0, 0, 0.5]], "relaxed_in": "r²SCAN", "starting_structure": "a calculated one, made by putting other elements into a structure from the Materials Project or the Crystallography Open Database and relaxing it with the learned potential PET-OMat"}, "ground_state": {"method": "r²SCAN", "program": "our DFT code", "energy_above_hull_meV_per_atom": 7, "magnetic_order": "none"}, "notes_on_the_results": {"notes": ["Within 1.5 eV of the Fermi level the density of states, per eV and atom and averaged over about 0.1 eV, is highest (0.32) at the upper end of that range. Within 1.5 eV of the Fermi level it is lowest (0.10) at −1.25 eV.", "The remaining notes are on the crystal's structure and ground state.", "The crystal lies 7 meV per atom above another structure of this formula, one from Alexandria in space group Immm."]}, "run_times": {"this_property": ["Our DFT code, r²SCAN single point with density of states (6 atoms, 845 k-points, 4,761-point k-mesh for the density of states): 12 s on 16 vCPUs (AMD EPYC)."]}}